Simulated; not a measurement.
{"formula": "Sr6Ag2N", "space_group": "P2_1/c", "property": "Bader charges", "method": {"name": "r²SCAN, with Bader's analysis of the density", "program": "our DFT code", "known_error": "In our tests on over 100 crystals, our DFT code's and VASP's mean charges of an element differed by 0.01 e in the median, and by about 0.3 e at most, in perchlorates, where our DFT code's match a calculation with all the electrons."}, "notes": ["A Bader charge is not an oxidation state: in a salt it's usually smaller, and in an alloy it also counts how the atoms share the space.", "Our own script averages the atoms' charges, and gives any maximum of the density on a bond between two like atoms of a non-metal or metalloid to those atoms.", "Electrons between the atoms, as in an electride, count as an atom's unless the density has a maximum there."], "structure": {"cell": {"a": 7.396, "b": 8.127, "c": 12.736, "beta": 124.2}, "sites": [["Sr", "4e", 0.1232, 0.0286, 0.2341], ["Sr", "4e", 0.2102, 0.7142, 0.0545], ["Sr", "4e", 0.3471, 0.1632, 0.0527], ["Ag", "4e", 0.2871, 0.0961, 0.7507], ["N", "2a", 0, 0, 0]], "relaxed_in": "r²SCAN", "starting_structure": "a calculated one from the Alexandria database"}, "values": {"mean_charges_e": {"Sr": 1.14, "Ag": -2.38, "N": -2.07}, "mean_basin_volumes_Å3": {"Sr": 27.7, "Ag": 64.0, "N": 22.6}}, "ground_state": {"method": "r²SCAN", "program": "our DFT code", "energy_above_hull_meV_per_atom": 11, "magnetic_order": "none"}, "run_times": {"this_property": ["Our DFT code, r²SCAN single point with Bader charges (18 atoms, 150 k-points): 15 s on 16 vCPUs (AMD EPYC)."]}}